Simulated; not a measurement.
{"formula": "WO3", "space_group": "P2_1/c", "property": "point defect", "of": {"defect": "interstitial Li"}, "method": {"name": "r²SCAN supercell at one k-point, searched from several starting structures in PBEsol, corrected for its size, and set against HSE06's band edges, with the energies of the states that are stable or nearly so from a larger supercell of 128 atoms", "program": "VASP 6.6.1, with our DFT code for the band edges and the permittivity, and pydefect 0.10.1 for the correction", "known_error": "This sort of defect wasn't checked systematically, but donors' levels deeper than 0.1 eV were 0.4 eV from measured ones on average, and anion vacancies' 0.6 eV; formation energies were 0.5 eV off for Schottky and Frenkel pairs, nearly all in halides, and a like calculation of neutral oxygen vacancies was 0.8 eV off; those tests had no larger supercell."}, "notes": ["Charges from +1 to −1 were calculated, in a supercell of 64 atoms whose images lie 10.5 Å apart. There, at one mean-value k-point, away from Γ, VASP relaxed 21 defect structures with PBEsol, and then, with r²SCAN, the best at each charge that the defect held. A relaxation stops, often at its first step in the second functional, once it is predicted to gain under 4 meV more in the first or 8 meV in the second, and that gain is counted. One that runs out of steps may have up to 50 meV left. The size correction (after Kumagai and Oba) uses a static permittivity of 11 to over 200 by axis.", "Only its likeliest places were calculated, so a lower one may have been missed. Only the nearest neighbours are listed, so longer bonds may be left out. In such a compound of W, HSE06's gap may be too wide as well as too narrow, and the levels' depths err with it. The edges' error also passes into the formation energies of charged states, and of those with a shallow or localised carrier.", "The remaining notes are on the crystal's structure and ground state.", "The gap in r²SCAN is typically 20 to 30% too narrow, by our tests."], "values": {"host_band_gap_eV": 2.9, "stable_charges": [1, 0], "transition_levels": [{"charges": "+1/0", "above_valence_band_eV": 2.9, "below_conduction_band_eV": 0.0, "kind": "shallow donor"}], "formation_energy_with_fermi_level_at_valence_band_top_eV": {"+1": -2.66, "0": 0.23}, "formation_energy_with_fermi_level_in_mid_gap_eV": -1.21, "growth_for_these_energies": {"favours_the_defect": "most", "chemical_potentials_from_elements_at_0_K_eV": {"Li": -2.72}, "in_equilibrium_with": ["solid W₉O₂₆ (structure by analogy)", "solid Li₂W₂O₇ from the Materials Project"]}}, "structure": {"cell": {"a": 7.341, "b": 7.554, "c": 10.603, "beta": 133.12}, "sites": [["W", "4e", 0.0331, 0.0301, 0.2807], ["W", "4e", 0.4688, 0.5255, 0.7168], ["O", "4e", 0.0229, 0.2406, 0.7353], ["O", "4e", 0.2134, 0.0106, 0.9951], ["O", "4e", 0.2238, 0.0355, 0.5055], ["O", "4e", 0.2787, 0.5339, 0.2787], ["O", "4e", 0.2801, 0.5336, 0.7807], ["O", "4e", 0.5026, 0.7405, 0.2206]], "relaxed_in": "r²SCAN", "starting_structure": "a measured one from the Crystallography Open Database"}, "ground_state": {"method": "r²SCAN", "program": "our DFT code", "energy_above_hull_meV_per_atom": 0, "magnetic_order": "none"}, "notes_on_the_results": {"notes": ["Aligned by the mean electrostatic potential, HSE06's valence-band top lies 0.67 eV below r²SCAN's, and its conduction-band bottom 0.30 eV above r²SCAN's, whose gap is 1.93 eV with the supercell's settings. These values leave out spin–orbit coupling, which narrows the ground state's gap by 0.08 eV. Unless it is said below, a deep level stays put while those edges move, so its depth changes by that edge's shift.", "With r²SCAN, VASP also relaxed the states that are stable or nearly so in a larger supercell, of 128 atoms whose images lie 13.0 Å apart, and corrected them likewise. That changed their energies by 0.00 eV at +1. The results include those changes, while the structures and any other state's energy are the first cell's. Counting from the valence-band top, the first cell alone gave (+1/0) shallow, under 0.01 eV from the conduction-band bottom by a hydrogen-like model.", "The level (+1/0) is shallow: no deeper state of its electron was found by a search that began in PBEsol, and a hydrogen-like model with a calculated band mass of 0.44 free-electron masses binds it by under 0.01 eV.", "At a charge of +1, it has 3 O at 2.07 to 2.34 Å.", "From its element at 0 K, whatever else that would form, it costs 2.72 eV less.", "O₂ is taken as no richer than at 1000 K and 1 bar, and all else is at 0 K. With the Fermi level less than 2.66 eV above the valence-band top its energy is below zero, so it would form until it had pushed the Fermi level back."]}, "run_times": {"this_property": ["Our DFT code, HSE06 single point with band energies (32 atoms, 3×3×3 k-mesh, bands at 6 k-points): 4.5 min on 16 vCPUs (AMD EPYC).", "Our DFT code, r²SCAN single point with band energies (32 atoms, 54 k-points, bands at 4 k-points): 7 s on 16 vCPUs (AMD EPYC).", "Our DFT code, r²SCAN DFPT Γ-point phonons, permittivity and Born charges with their ground state (32 atoms, 36 k-points, 36-point k-mesh for the density and further k-points of its own for the field's response): 10 s on one H100 GPU.", "Our DFT code, r²SCAN DFPT Γ-point phonons with their ground state (32 atoms, 128 k-points): 2.9 min on 16 vCPUs (AMD EPYC).", "pydefect, finite-size charge corrections, 25 runs: 3 s each on 4 vCPUs (AMD EPYC), summing to 75 s.", "Its runs, timed or not, include those on the perfect crystal, and any on an element, but not those behind its hull of competing phases."]}}